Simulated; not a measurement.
{"formula": "InTaO4", "space_group": "Pnc2", "property": "phonon spectrum", "method": {"name": "harmonic phonons by finite displacements in r²SCAN", "program": "The DFT code for the forces and phonopy 4.13 for the interpolation, with our own scripts for the force constants and sums", "known_error": "In our tests of r²SCAN on insulators without moments, the highest optical frequency at Γ, without any longitudinal shift, was typically 1.3% from the measured one (91 crystals) and the entropy at 298 K 1.2% (62), with nine in ten within about 6 and 4%, but one soft polar mode was 30% too low."}, "notes": ["The force constants are from frozen waves at 10 distinct wavevectors, on a superlattice that is at least 11 Å across.", "The LO–TO splitting is from Born charges and ε∞ found by perturbation theory with r²SCAN.", "The sums over the modes are given whether or not the crystal survives to each temperature, and leave out anharmonicity and thermal expansion.", "An instability between the calculated wavevectors could be missed, as could a weak one to a uniform strain.", "The Debye temperature is that of a Debye spectrum with the same mean frequency, and can lie far from the usual one, which rests on the sound waves.", "The dispersion's lines are in the reciprocal axes of the conventional cell, and run from Γ up to the wave that doubles the primitive cell. A point with * is interpolated, which is least sure for the lowest branches, and can make a real mode imaginary. At ζ = 0 the longitudinal modes have their shift for that direction.", "Wavevectors q are in the reciprocal axes of the conventional cell.", "The values leave out spin–orbit coupling.", "The remaining notes are on the crystal's structure and ground state.", "In a wide-gap oxide of Ti, V, Nb, Ta, Mo or W, the gap in r²SCAN is typically 0 to 15% below the measured edge of absorption, by our tests."], "caution": "The crystal's structure or ground state is in some doubt; see the notes after the results.", "values": {"has_imaginary_modes": false, "highest_frequency_cm-1": 850, "optical_frequencies_at_gamma_cm-1": [118, 119, 138, 155, 174, 177, 180, 191, 207, 214, 251, 259, 279, 296, 303, 318, 372, 376, 402, 423, 427, 437, 460, 470, 520, 557, 574, 608, 636, 639, 683, 737, 849], "frequencies_at_zone_boundary_cm-1": {"q = (0, 0, 1/2)": [69, 69, 100, 100, 138, 138, 168, 168, 173, 173, 208, 208, 232, 232, 287, 287, 288, 288, 372, 372, 382, 382, 435, 435, 453, 453, 542, 542, 556, 556, 658, 658, 667, 667, 821, 821], "q = (0, 1/2, 1/2)": [70, 70, 118, 118, 130, 130, 168, 168, 186, 186, 211, 211, 236, 236, 260, 260, 299, 299, 354, 354, 405, 405, 433, 433, 454, 454, 481, 481, 591, 591, 629, 629, 678, 678, 825, 825], "q = (1/2, 0, 0)": [70, 84, 93, 103, 117, 132, 157, 163, 174, 196, 196, 220, 235, 248, 256, 262, 289, 301, 338, 358, 395, 399, 411, 442, 449, 463, 505, 540, 568, 587, 630, 639, 667, 751, 755, 848], "q = (1/2, 1/2, 0)": [86, 86, 89, 89, 133, 133, 152, 152, 202, 202, 221, 221, 232, 232, 265, 265, 306, 306, 314, 314, 423, 423, 428, 428, 456, 456, 516, 516, 564, 564, 619, 619, 703, 703, 817, 817], "q = (0, 1/2, 0)": [96, 96, 111, 111, 149, 149, 164, 164, 180, 180, 197, 197, 239, 239, 251, 251, 298, 298, 331, 331, 380, 380, 447, 447, 454, 454, 513, 513, 588, 588, 617, 617, 708, 708, 824, 824], "q = (1/2, 1/2, 1/2)": [96, 96, 103, 103, 119, 119, 122, 122, 210, 210, 225, 225, 240, 240, 264, 264, 318, 318, 337, 337, 400, 400, 450, 450, 460, 460, 492, 492, 573, 573, 609, 609, 692, 692, 820, 820], "q = (1/2, 0, 1/2)": [103, 103, 105, 105, 145, 145, 158, 158, 191, 191, 201, 201, 246, 246, 247, 247, 306, 306, 354, 354, 397, 397, 440, 440, 492, 492, 497, 497, 596, 596, 606, 606, 703, 703, 817, 817]}, "dispersion_cm-1": {"(ζ, 0, 0)": {"ζ = 0": [0, 0, 0, 118, 119, 139, 155, 174, 180, 184, 192, 207, 214, 251, 270, 296, 303, 306, 318, 376, 399, 423, 426, 427, 437, 460, 470, 520, 574, 608, 636, 639, 675, 737, 761, 849], "ζ = 1/4*": [43, 54, 86, 122, 123, 138, 139, 148, 181, 189, 193, 220, 232, 248, 267, 276, 294, 301, 332, 367, 394, 411, 415, 437, 448, 462, 498, 524, 554, 614, 621, 656, 661, 742, 760, 850], "ζ = 1/2": [70, 84, 93, 103, 117, 132, 157, 163, 174, 196, 196, 220, 235, 248, 256, 262, 289, 301, 338, 358, 395, 399, 411, 442, 449, 463, 505, 540, 568, 587, 630, 639, 667, 751, 755, 848]}, "(0, ζ, 0)": {"ζ = 0": [0, 0, 0, 118, 119, 145, 166, 175, 177, 180, 191, 214, 251, 259, 270, 279, 296, 308, 318, 372, 376, 402, 423, 429, 437, 460, 483, 557, 574, 608, 629, 636, 683, 737, 786, 849], "ζ = 1/4*": [56, 56, 94, 120, 121, 156, 161, 168, 173, 177, 197, 204, 250, 255, 265, 271, 296, 303, 305, 362, 372, 401, 424, 436, 451, 458, 499, 539, 573, 592, 628, 632, 693, 723, 806, 841], "ζ = 1/2": [96, 96, 111, 111, 149, 149, 164, 164, 180, 180, 197, 197, 239, 239, 251, 251, 298, 298, 331, 331, 380, 380, 447, 447, 454, 454, 513, 513, 588, 588, 617, 617, 708, 708, 824, 824]}, "(0, 0, ζ)": {"ζ = 0": [0, 0, 0, 119, 119, 139, 155, 174, 177, 180, 191, 207, 214, 259, 275, 279, 303, 318, 346, 372, 376, 402, 423, 427, 437, 470, 520, 549, 557, 574, 636, 639, 683, 706, 776, 849], "ζ = 1/4*": [40, 42, 79, 112, 123, 134, 162, 170, 177, 188, 201, 204, 215, 251, 278, 279, 299, 306, 354, 371, 379, 410, 423, 428, 437, 466, 530, 550, 552, 567, 644, 646, 675, 691, 793, 842], "ζ = 1/2": [69, 69, 100, 100, 138, 138, 168, 168, 173, 173, 208, 208, 232, 232, 287, 287, 288, 288, 372, 372, 382, 382, 435, 435, 453, 453, 542, 542, 556, 556, 658, 658, 667, 667, 821, 821]}}, "density_of_states": {"bin_width_cm-1": 50, "percent_of_modes": [1, 6, 12, 10, 11, 8, 6, 5, 9, 6, 4, 5, 6, 3, 2, 1, 5]}, "mean_frequency_cm-1": 363, "mean_frequency_by_element_cm-1": {"In": 175, "Ta": 180, "O": 456}, "debye_temperature_of_the_mean_frequency_K": 697, "widest_gap_cm-1": 0, "zero_point_energy_meV_per_atom": 67.6, "vibrational_free_energy_meV_per_atom": {"50 K": 67, "100 K": 66, "200 K": 57, "298 K": 40, "600 K": -46, "1000 K": -215}, "vibrational_entropy_J_per_K_mol_atoms": {"50 K": 1.2, "100 K": 4.8, "200 K": 12.7, "298 K": 19.5, "600 K": 34.3, "1000 K": 46.5}, "isochoric_heat_capacity_J_per_K_mol_atoms": {"50 K": 2.9, "100 K": 7.9, "200 K": 15.0, "298 K": 18.9, "600 K": 23.0, "1000 K": 24.2}, "isochoric_specific_heat_at_298_K_J_per_g_K": 0.316, "mean_on_site_force_constant_N_per_m": {"In": 261, "Ta": 532, "O": 229}, "rms_displacement_along_one_axis_at_298_K_Å": {"In": 0.064, "Ta": 0.057, "O": 0.076}, "rms_displacement_along_one_axis_at_0_K_Å": {"In": 0.032, "Ta": 0.027, "O": 0.054}, "rms_displacement_by_axis_at_298_K_Å": {"In": {"a": 0.061, "b": 0.066, "c": 0.065}, "Ta": {"a": 0.055, "b": 0.056, "c": 0.059}, "O": {"a": 0.074, "b": 0.077, "c": 0.076}}}, "measured": ["Measured on TaInO4 (P2/c): highest zone-centre phonon 829 cm⁻¹ (powder, Raman scattering)."], "structure": {"cell": {"a": 5.237, "b": 4.804, "c": 5.774}, "sites": [["In", "2a", 0, 0, 0], ["Ta", "2b", 0.5, 0, 0.3624], ["O", "4c", 0.1922, 0.2095, 0.2879], ["O", "4c", 0.3483, 0.7409, 0.5689]], "relaxed_in": "r²SCAN", "starting_structure": "a calculated one from the Alexandria database"}, "ground_state": {"method": "r²SCAN", "program": "dft", "energy_above_hull_meV_per_atom": 30, "magnetic_order": "none"}, "notes_on_the_results": {"notes": ["The optical frequencies at Γ are without the shift of the longitudinal modes, which takes none above the highest.", "The zone's boundary is listed only where a wave doubles the cell. The softest mode there has 51% of its kinetic energy on Ta and 40% on In. In moves furthest.", "The spectrum has no gap wider than 6 cm⁻¹.", "The remaining notes are on the crystal's structure and ground state.", "The crystal lies 30 meV per atom above another structure of this formula, a measured one (COD 4329321) in space group P2/c."]}, "run_times": {"this_property": ["r²SCAN single point, 86 runs: from 11 s (12 atoms, 64 k-points) to 38 s (24 atoms, 32 k-points) on 4 vCPUs, summing to 31 min.", "r²SCAN single point, 36 runs (48 atoms, 16 k-points): 10 to 19 s each on 16 vCPUs (AMD EPYC), summing to 8.7 min.", "r²SCAN DFPT permittivity and Born charges with their ground state (12 atoms, 72 k-points, further k-points of its own for the field's response): 11 s on 16 vCPUs (AMD EPYC).", "phonopy, phonon spectrum and thermal properties from given force constants (12 atoms): 3 s on 4 vCPUs (AMD EPYC).", "phonopy, phonon density of states from given force constants (12 atoms): 2 s on 4 vCPUs (AMD EPYC).", "phonopy, phonon dispersion from given force constants (12 atoms): 1 s on 4 vCPUs (AMD EPYC).", "Together these used 4.4 vCPU-hours."]}}